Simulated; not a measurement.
{"defect": "Ga in place of As (an antisite)", "place": "4.6 Å into the GaAs from interface 2, the lower cation-terminated (001) face of GaAs under HfO₂", "stack": "HfO₂ on Ga-terminated GaAs(001)", "series": ["Ga on the As site of GaAs in a stack of HfO₂ on Ga-terminated GaAs(001), by its depth at interface 2, the lower cation-terminated (001) face of GaAs under HfO₂"], "model": "The clean cell has 215 atoms and is 11.3 × 11.3 Å in the plane. It repeats 15 Å of GaAs and 13 Å of amorphous HfO₂, with no vacuum. The cell is a periodic stack of 15 Å of GaAs(001), at its own r²SCAN lattice in the plane, and 13 Å of amorphous HfO₂, of about 9.5 g/cm³. The channel's two faces have 30 Ga–O and 2 Ga–H bonds. The film has just enough oxygen to close every shell. The learned potentials NEP89 and PET-MAD melted the film and cooled it over about 160 ps, with restraints that kept the faces' chosen bonds, the layers and a small dipole, and kept it from crystallising. It was chosen from several such quenches for a clean gap and a weak field in the channel, in r²SCAN. r²SCAN made and undid 12 defects in it, to let it settle, and relaxed its atoms and its period. A real interface has many local structures, and this is only one model.", "method": "Plane-wave PAW DFT in our DFT code, with waves that fade out about a cutoff of 510 eV and end at 561, the one k-point (¼, ¼, ¼) and 0.01 eV of Gaussian smearing. The meta-GGA r²SCAN and the screened hybrid HSE06 each relaxed all the atoms, at a fixed lattice. The learned potential PET-MAD, which knows no charge, relaxed 46 starts near this site and proposed 10 forms. Rough neutral single points, and then the relaxed states' orbitals, suggested which charges could be stable with the Fermi level between about -0.2 and 1.5 eV on HSE06's scale below. No charge past ±4 was tried, nor past ±2 in a cell that differs from the clean one only by an O atom or an added H. r²SCAN relaxed the likeliest forms, and some that were built by rule, with the charge +4, +3, +2, +1, 0, −1 or −2. In each charge that it held, it also relaxed any new form among the lowest two that another learned potential found from those forms and 32 or more distortions. That search had two rounds, whose starts and forms are counted together, repeats included. The second had more and other distortions, and handed up to twice as many forms to r²SCAN. HSE06 relaxed the lowest of them and further starts, with the charge +2, +1, 0, −1 or −2. Each charge's lowest state was then solved again, in every functional, with a free spin and a search for lower electronic states. A charge counts only if it stays at the defect. Its periodic images are removed by this study's own solution of Komsa and Pasquarello's model, with a Gaussian charge and a fitted dipole between layers of calculated permittivity, lined up at the far atoms. As a check, HSE06 relaxed each state again in a cell of twice the area, without that search. A layer's band edges are calculated apart, in the same functional on a k-mesh, and lined up by the potential at its inner atoms. They are the bulk material's, and lack a thin layer's confinement, though a monolayer's are those of the lone sheet. A crystal's have r²SCAN's shift from spin–orbit coupling, which nothing else has, and a glass's lie in the tails of its bands. No energy has vibrations or temperature.", "known_errors": "Against 10 measured levels of dangling bonds at Si and SiC under SiO₂, HSE06 was 0.58 eV off on average (28% of the gap). That failed our check, as it did no better between like cases than predicting no change. On Si its +1/0 levels were on average 0.31 eV too low (28%), and its 0/−1 levels 0.13 eV too high (12%). On SiC those of a C adatom over a second-layer C, which may not be the measured centre, were 2.01 eV too high (62%). Against 46 measured levels of main-group defects in bulk crystals, placed in the middle of such stacks' channels, HSE06 gave a value for 43, and was 0.13 eV off on average (7% of the gap). That missed our marks, but beat predicting no change between like cases. Against 24 measured levels of transition metals placed likewise, HSE06 was 0.18 eV off on average (13% of the gap). That passed our check. Against 9 measured levels in insulators, which are less surely assigned, HSE06 gave a value for 7, and was 0.54 eV off on average (8% of the insulator's calculated gap), mostly too low. That missed our marks, but beat predicting no change between like cases. Against 36 measured valence offsets at insulators, HSE06 was 0.73 eV off on average (36% of their size), mostly too low. That missed our marks, but beat predicting no change between like cases. HSE06's isotropic hyperfine couplings were a median of 22% from 9 measured ones. That missed our marks, but beat predicting no change between like cases. This stack's HSE06 barrier for holes from GaAs into amorphous HfO₂, as a mean over its interfaces, is 0.19 eV (8%) under the median of 3 laboratories' measurements, which span 0.8 eV. This stack's HSE06 barrier for electrons from the valence edge of GaAs into amorphous HfO₂, as a mean over its interfaces, is 0.06 eV (2%) over one laboratory's measurement. A 4×4 k-mesh moved r²SCAN's formation energies of seven defects by up to 0.03 eV (about 1%) in a stack on Si that is 12 Å wide, and a Si vacancy's by 0.18 eV (about 5%) in one of 11 Å. The search for forms had one round unless the method says two, and it can miss a lower one, above all in a glass. After one round, a harder search put some charge over 0.1 eV lower in r²SCAN in 18 of 70 random defects, by 0.55 eV on average (19% of those formation energies) and up to 1.3. After two, a third round did so in 8 of 50 others, by 0.47 eV on average (23% of those formation energies) and up to 1.0. A state with fewer than two unpaired electrons had our DFT code's light search for lower electronic states, and its standard one lowered none of 180 such states. In 139 defects, VASP's r²SCAN levels on the same structures differed by 0.02 eV on average (0.8% of the first layer's HSE06 gap).", "notes": ["A cell of twice the area moves HSE06's energy of charge +2 by +0.21 eV and 0 by +0.16 eV, so the values aren't converged to better than that.", "At a level outside the gap of GaAs, one of the two charges would in time give its carrier to those bands. It stays at the defect here, since this thin cell's gap is wider or its own atoms hold it."], "conventions": "Edges, levels and orbitals count from each functional's own valence edge of GaAs, where that layer comes nearest to the defect. A formation energy has the Fermi level there, and exchanges atoms with α-Ga and grey As. A solid element has its r²SCAN structure, with rVV10 for As, a dense k-mesh, and no spin unless it's Cr, Mn, Fe, Co or Ni. A hybrid's energy for a metal is a doubtful zero, as the program often warned there of an unstable state, and its search lowered Co and Ni by 0.1 to 0.3 eV an atom. Atoms keep their numbers in the clean stack. The near atoms' places count from the defect's centre, with z across the layers. Each is at its periodic image nearest that, so a bond may cross the cell's edge. An IAO charge is an atom's charge in our DFT code's intrinsic atomic orbitals. A distortion includes any shift of whole layers against each other, which so small a cell can exaggerate.", "the_site_in_the_clean_stack_in_HSE06": {"atoms": [{"atom": "As28", "bonds_angstrom": ["Ga 2.447", "Ga 2.451", "Ga 2.464", "Ga 2.484"], "bond_angles_degrees": [107.8, 108.0, 108.6, 109.8, 110.2, 112.3], "iao_charge": -0.08}]}, "band_edges_eV": {"HSE06": {"GaAs": {"valence": 0.0, "conduction": 1.25}, "amorphous HfO₂": {"valence": -2.22, "conduction": 3.33}}, "HISS": {"GaAs": {"valence": 0.0, "conduction": 1.62}, "amorphous HfO₂": {"valence": -2.6, "conduction": 3.76}}, "TASK": {"GaAs": {"valence": 0.0, "conduction": 1.56}, "amorphous HfO₂": {"valence": -1.81, "conduction": 3.5}}, "r²SCAN": {"GaAs": {"valence": 0.0, "conduction": 0.85}, "amorphous HfO₂": {"valence": -1.67, "conduction": 2.77}}, "G₀W₀ from HSE06, in the bulk crystal, on HSE06's scale, with no like correction to the defect's levels": {"known_error": "G₀W₀'s edges aren't shown to be better than the hybrids'. It has no vertex terms or vibrations, its gap of Si is 1.41 eV, or 26% over the 1.12 measured at room temperature, and a start from r²SCAN made seven crystals' gaps 6 to 15% narrower.", "GaAs": {"valence": -0.58, "conduction": 0.91}}}, "lowest held charges as the Fermi level rises through the gap of GaAs": {"HSE06": ["0", "−1", "−2"], "HISS": ["+1", "0", "−1", "−2"], "TASK": ["0", "−1", "−2"], "r²SCAN": ["0", "−1", "−2"]}, "charge_transition_levels": [{"charges": "+2/+1", "eV": {"HSE06": -0.29, "HISS": -0.19, "TASK": -0.48, "r²SCAN": -0.45}, "against GaAs": {"under the valence edge": ["HSE06", "HISS", "TASK", "r²SCAN"]}, "in_HSE06": {"both_charges_can_be_the_lowest": true, "note": "The two charges differ in their bonds, so the distortion and any relaxation energy include that rebonding, which may have a barrier.", "from the edges of GaAs, eV": {"over_valence": -0.29, "under_conduction": 1.54}, "from the edges of amorphous HfO₂, eV": {"over_valence": 1.93, "under_conduction": 3.62}, "at the fixed atoms of charge +2": {"vertical_level_eV": 0.09, "relaxation_energy_eV": 0.38}, "eV in a cell of twice the area": -0.35}}, {"charges": "+1/0", "eV": {"HSE06": -0.03, "HISS": 0.08, "TASK": -0.16, "r²SCAN": -0.2}, "against GaAs": {"under the valence edge": ["HSE06", "TASK", "r²SCAN"], "in the gap": ["HISS"]}, "in_HSE06": {"both_charges_can_be_the_lowest": true, "from the edges of GaAs, eV": {"over_valence": -0.03, "under_conduction": 1.28}, "from the edges of amorphous HfO₂, eV": {"over_valence": 2.18, "under_conduction": 3.37}, "at the fixed atoms of charge +1": {"vertical_level_eV": 0.26, "relaxation_energy_eV": 0.29}, "at the fixed atoms of charge 0": {"vertical_level_eV": -0.27, "relaxation_energy_eV": 0.23}, "eV in a cell of twice the area": -0.02}}, {"charges": "0/−1", "eV": {"HSE06": 0.48, "HISS": 0.64, "TASK": 0.34, "r²SCAN": 0.22}, "against GaAs": {"in the gap": ["HSE06", "HISS", "TASK", "r²SCAN"]}, "in_HSE06": {"both_charges_can_be_the_lowest": true, "note": "The two charges differ in their bonds, so the distortion and any relaxation energy include that rebonding, which may have a barrier.", "from the edges of GaAs, eV": {"over_valence": 0.48, "under_conduction": 0.77}, "from the edges of amorphous HfO₂, eV": {"under_conduction": 2.85}, "at the fixed atoms of charge 0": {"vertical_level_eV": 0.97, "relaxation_energy_eV": 0.49}, "at the fixed atoms of charge −1": {"vertical_level_eV": 0.19, "relaxation_energy_eV": 0.29}, "eV in a cell of twice the area": 0.4}}, {"charges": "−1/−2", "eV": {"HSE06": 0.83, "HISS": 1.0, "TASK": 0.76, "r²SCAN": 0.62}, "against GaAs": {"in the gap": ["HSE06", "HISS", "TASK", "r²SCAN"]}, "in_HSE06": {"both_charges_can_be_the_lowest": true, "from the edges of GaAs, eV": {"over_valence": 0.83, "under_conduction": 0.42}, "from the edges of amorphous HfO₂, eV": {"over_valence": 3.05, "under_conduction": 2.5}, "at the fixed atoms of charge −1": {"vertical_level_eV": 1.14, "relaxation_energy_eV": 0.3}, "at the fixed atoms of charge −2": {"vertical_level_eV": 0.55, "relaxation_energy_eV": 0.28}, "eV in a cell of twice the area": 0.7}}], "U = E(q+1) + E(q−1) − 2E(q), in eV, by q": {"+1": {"HSE06": 0.25, "HISS": 0.27, "TASK": 0.32, "r²SCAN": 0.25}, "0": {"HSE06": 0.52, "HISS": 0.55, "TASK": 0.5, "r²SCAN": 0.42}, "−1": {"HSE06": 0.35, "HISS": 0.36, "TASK": 0.42, "r²SCAN": 0.4}}, "charge_states": [{"charge": "+2", "formation_energy_eV": {"HSE06": 2.82, "HISS": 2.81, "r²SCAN": 2.98}, "in_HSE06": {"net_spin_moment_mu_B": 0, "atoms": [{"atom": "Ga216", "bonds_angstrom": {"Ga21": 2.425, "Ga20": 2.485}, "bond_angles_degrees": [130.1], "iao_charge": 0.13}], "new_bonds_angstrom": {"Ga20–Ga216": 2.48, "Ga21–Ga216": 2.43}, "largest_move_of_a_host_atom_angstrom": {"within 5 Å": 0.44, "beyond": 0.08}, "localised_orbitals": [{"eV": 0.05, "spin": "both", "filling": 0.0, "share_on_the_near_atoms": 0.69, "largest_shares": {"Ga216": 0.23, "Ga39": 0.11, "Ga20": 0.07, "Ga34": 0.06}}, {"eV": 0.56, "spin": "both", "filling": 0.0, "share_on_the_near_atoms": 0.74, "largest_shares": {"Ga216": 0.26, "Ga34": 0.17, "Ga39": 0.08, "As31": 0.06}}], "included_correction_for_periodic_images_eV": 0.2, "near_atoms_angstrom": {"Ga216": [0.24, -0.18, -0.2], "Ga20": [-1.47, -1.76, -1.07], "Ga21": [1.66, 1.39, -1.38], "Ga34": [-1.63, 1.48, 1.89], "Ga39": [1.6, -1.75, 1.85], "As11": [-2.52, -0.11, -2.57], "As25": [-2.78, 2.71, 0.15], "As10": [0.11, 2.74, -2.77], "As12": [-0.07, -3.03, -2.64], "As29": [2.94, 2.74, 0.2], "As31": [2.88, -2.86, 0.12], "As42": [0.1, 2.72, 3.02], "As15": [2.96, -0.11, -2.9], "As27": [-2.82, -3.03, 0.4], "As47": [2.87, -0.06, 3.02], "As43": [-2.84, -0.16, 3.14], "As44": [0.01, -2.99, 3.14]}}, "change of HSE06's formation energy in a cell of twice the area, eV": 0.21, "higher_forms_without_the_electronic_search": {"r²SCAN": [{"eV_higher": 0.14, "net_spin_moment_mu_B": 2, "new_bonds_angstrom": {"Ga20–Ga216": 2.57, "Ga21–Ga216": 2.6, "Ga34–Ga216": 2.59, "Ga39–Ga216": 2.7}}, {"eV_higher": 0.28, "net_spin_moment_mu_B": 0, "new_bonds_angstrom": {"Ga20–Ga216": 2.38, "Ga34–Ga216": 2.49, "Ga39–Ga216": 2.59}}]}}, {"charge": "+1", "formation_energy_eV": {"HSE06": 2.53, "HISS": 2.62, "r²SCAN": 2.53}, "in_HSE06": {"net_spin_moment_mu_B": 1, "atoms": [{"atom": "Ga216", "bonds_angstrom": {"Ga21": 2.418, "Ga20": 2.526, "Ga34": 2.549}, "bond_angles_degrees": [108.3, 118.8, 121.7], "iao_charge": -0.01}], "new_bonds_angstrom": {"Ga20–Ga216": 2.53, "Ga21–Ga216": 2.42, "Ga34–Ga216": 2.55}, "largest_move_of_a_host_atom_angstrom": {"within 5 Å": 0.35, "beyond": 0.07}, "hirshfeld_spins": {"Ga216": 0.23, "Ga20": 0.15, "Ga34": 0.12, "As42": 0.06}, "hyperfine_couplings_MHz": [{"atom": "Ga20", "isotope": "Ga-69", "isotropic": 241.2, "principal_values": [187.7, 191.0, 345.0]}, {"atom": "Ga34", "isotope": "Ga-69", "isotropic": 185.7, "principal_values": [142.1, 144.6, 270.4]}, {"atom": "Ga216", "isotope": "Ga-69", "isotropic": -90.8, "principal_values": [-190.7, -162.4, 80.7]}, {"atom": "As42", "isotope": "As-75", "isotropic": 47.5, "principal_values": [26.2, 28.9, 87.5]}], "localised_orbitals": [{"eV": 0.19, "spin": "down", "filling": 0.0, "share_on_the_near_atoms": 0.73, "largest_shares": {"Ga216": 0.21, "Ga20": 0.14, "Ga34": 0.12, "As42": 0.05}}, {"eV": 0.65, "spin": "up", "filling": 0.0, "share_on_the_near_atoms": 0.72, "largest_shares": {"Ga216": 0.24, "Ga39": 0.22, "As31": 0.06, "As47": 0.04}}, {"eV": 0.73, "spin": "down", "filling": 0.0, "share_on_the_near_atoms": 0.72, "largest_shares": {"Ga216": 0.23, "Ga39": 0.22, "As31": 0.06, "As25": 0.04}}], "included_correction_for_periodic_images_eV": 0.05, "near_atoms_angstrom": {"Ga216": [0.0, 0.07, -0.03], "Ga21": [1.6, 1.28, -1.38], "Ga20": [-1.41, -1.72, -1.13], "Ga34": [-1.41, 1.24, 1.74], "Ga39": [1.61, -1.72, 1.86], "As11": [-2.54, -0.09, -2.59], "As25": [-2.75, 2.68, 0.2], "As10": [0.11, 2.74, -2.76], "As29": [2.9, 2.7, 0.18], "As31": [2.86, -2.85, 0.13], "As12": [-0.05, -3.05, -2.66], "As42": [0.06, 2.72, 3.02], "As27": [-2.78, -2.98, 0.37], "As15": [2.97, -0.12, -2.91], "As47": [2.88, -0.04, 3.03], "As43": [-2.84, -0.12, 3.15], "As44": [0.01, -2.97, 3.13]}}, "change of HSE06's formation energy in a cell of twice the area, eV": 0.14, "higher_forms_without_the_electronic_search": {"r²SCAN": [{"eV_higher": 0.44, "net_spin_moment_mu_B": 1, "new_bonds_angstrom": {"Ga20–Ga216": 2.38, "Ga34–Ga216": 2.45, "Ga39–Ga216": 2.48}}]}}, {"charge": "0", "formation_energy_eV": {"HSE06": 2.5, "HISS": 2.7, "r²SCAN": 2.33}, "in_HSE06": {"net_spin_moment_mu_B": 0, "atoms": [{"atom": "Ga216", "bonds_angstrom": {"Ga20": 2.397, "Ga21": 2.411, "Ga34": 2.451}, "bond_angles_degrees": [113.8, 116.7, 118.0], "iao_charge": -0.12}], "new_bonds_angstrom": {"Ga20–Ga216": 2.4, "Ga21–Ga216": 2.41, "Ga34–Ga216": 2.45}, "largest_move_of_a_host_atom_angstrom": {"within 5 Å": 0.32, "beyond": 0.05}, "localised_orbitals": [{"eV": 0.92, "spin": "both", "filling": 0.0, "share_on_the_near_atoms": 0.75, "largest_shares": {"Ga39": 0.22, "Ga216": 0.22, "As31": 0.06, "As25": 0.05}}], "included_correction_for_periodic_images_eV": -0.01, "near_atoms_angstrom": {"Ga216": [0.0, 0.0, 0.0], "Ga20": [-1.28, -1.69, -1.12], "Ga21": [1.56, 1.24, -1.35], "Ga34": [-1.26, 1.21, 1.72], "Ga39": [1.6, -1.68, 1.86], "As11": [-2.55, -0.13, -2.59], "As25": [-2.72, 2.66, 0.24], "As10": [0.1, 2.72, -2.75], "As29": [2.89, 2.7, 0.18], "As31": [2.84, -2.83, 0.13], "As27": [-2.76, -2.96, 0.33], "As12": [-0.07, -3.1, -2.7], "As42": [0.05, 2.77, 3.07], "As15": [2.96, -0.12, -2.91], "As47": [2.89, -0.03, 3.04], "As43": [-2.81, -0.08, 3.13], "As44": [0.01, -2.96, 3.13]}}, "change of HSE06's formation energy in a cell of twice the area, eV": 0.16}, {"charge": "−1", "formation_energy_eV": {"HSE06": 2.98, "HISS": 3.34, "r²SCAN": 2.55}, "in_HSE06": {"net_spin_moment_mu_B": 1, "atoms": [{"atom": "Ga216", "bonds_angstrom": {"Ga20": 2.389, "Ga21": 2.404, "Ga34": 2.451, "Ga39": 2.52}, "bond_angles_degrees": [100.9, 106.9, 110.2, 110.6, 112.7, 114.7], "iao_charge": -0.27}], "new_bonds_angstrom": {"Ga20–Ga216": 2.39, "Ga21–Ga216": 2.4, "Ga34–Ga216": 2.45, "Ga39–Ga216": 2.52}, "largest_move_of_a_host_atom_angstrom": {"within 5 Å": 0.12, "beyond": 0.04}, "hirshfeld_spins": {"Ga216": 0.23, "Ga39": 0.19, "As31": 0.09, "Ga34": 0.08}, "hyperfine_couplings_MHz": [{"atom": "Ga39", "isotope": "Ga-69", "isotropic": 499.3, "principal_values": [432.4, 435.8, 629.8]}, {"atom": "Ga34", "isotope": "Ga-69", "isotropic": 275.3, "principal_values": [248.0, 252.3, 325.6]}, {"atom": "As31", "isotope": "As-75", "isotropic": 64.6, "principal_values": [30.3, 33.0, 130.5]}, {"atom": "As25", "isotope": "As-75", "isotropic": 69.2, "principal_values": [39.8, 41.2, 126.7]}], "localised_orbitals": [{"eV": 0.11, "spin": "down", "filling": 1.0, "share_on_the_near_atoms": 0.68, "largest_shares": {"Ga216": 0.17, "Ga20": 0.12, "Ga34": 0.09, "As42": 0.05}}, {"eV": 0.25, "spin": "up", "filling": 1.0, "share_on_the_near_atoms": 0.68, "largest_shares": {"Ga216": 0.16, "Ga39": 0.12, "Ga34": 0.08, "As31": 0.08}}, {"eV": 1.05, "spin": "down", "filling": 0.0, "share_on_the_near_atoms": 0.76, "largest_shares": {"Ga216": 0.2, "Ga39": 0.18, "Ga34": 0.08, "As31": 0.08}}], "included_correction_for_periodic_images_eV": 0.06, "near_atoms_angstrom": {"Ga216": [0.09, -0.09, 0.1], "Ga20": [-1.3, -1.6, -1.13], "Ga21": [1.52, 1.22, -1.31], "Ga34": [-1.27, 1.22, 1.67], "Ga39": [1.45, -1.48, 1.7], "As11": [-2.6, -0.12, -2.63], "As25": [-2.74, 2.68, 0.23], "As10": [0.1, 2.72, -2.74], "As29": [2.89, 2.69, 0.19], "As31": [2.86, -2.84, 0.18], "As27": [-2.74, -2.94, 0.31], "As12": [-0.08, -3.07, -2.68], "As42": [0.06, 2.76, 3.05], "As15": [2.95, -0.12, -2.9], "As43": [-2.79, -0.08, 3.12], "As47": [2.91, -0.07, 3.06], "As44": [0.07, -2.94, 3.11]}}, "change of HSE06's formation energy in a cell of twice the area, eV": 0.08}, {"charge": "−2", "formation_energy_eV": {"HSE06": 3.81, "HISS": 4.33, "r²SCAN": 3.18}, "in_HSE06": {"net_spin_moment_mu_B": 0, "atoms": [{"atom": "Ga216", "bonds_angstrom": {"Ga39": 2.366, "Ga20": 2.378, "Ga34": 2.383, "Ga21": 2.394}, "bond_angles_degrees": [107.5, 108.6, 108.6, 109.2, 110.1, 112.6], "iao_charge": -0.39}], "new_bonds_angstrom": {"Ga20–Ga216": 2.38, "Ga21–Ga216": 2.39, "Ga34–Ga216": 2.38, "Ga39–Ga216": 2.37}, "largest_move_of_a_host_atom_angstrom": {"within 5 Å": 0.09, "beyond": 0.07}, "localised_orbitals": [{"eV": 0.39, "spin": "both", "filling": 1.0, "share_on_the_near_atoms": 0.69, "largest_shares": {"Ga216": 0.18, "Ga20": 0.14, "Ga34": 0.07, "As11": 0.05}}, {"eV": 0.64, "spin": "both", "filling": 1.0, "share_on_the_near_atoms": 0.72, "largest_shares": {"Ga216": 0.18, "Ga39": 0.14, "Ga34": 0.09, "As31": 0.08}}], "included_correction_for_periodic_images_eV": 0.24, "near_atoms_angstrom": {"Ga216": [0.1, -0.11, 0.18], "Ga21": [1.48, 1.2, -1.28], "Ga20": [-1.3, -1.53, -1.11], "Ga34": [-1.31, 1.24, 1.55], "Ga39": [1.45, -1.45, 1.59], "As11": [-2.62, -0.1, -2.64], "As10": [0.09, 2.73, -2.74], "As25": [-2.8, 2.72, 0.22], "As29": [2.88, 2.68, 0.19], "As27": [-2.73, -2.93, 0.31], "As12": [-0.08, -3.05, -2.66], "As42": [0.04, 2.73, 3.03], "As31": [2.91, -2.89, 0.21], "As15": [2.94, -0.12, -2.88], "As43": [-2.77, -0.06, 3.1], "As47": [2.93, -0.11, 3.06], "As44": [0.12, -2.93, 3.1]}}, "change of HSE06's formation energy in a cell of twice the area, eV": -0.05}], "to_add_to_HSE06's_formation_energies_eV": {"with Ga from GaAs that is in equilibrium with the element As": 0.93, "with As from GaAs that is in equilibrium with the element Ga": -0.93}, "charges_tried_and_not_held": {"r²SCAN": {"+4": "a hole lay in the stack's own filled states, wholly or in part", "+3": "a hole lay in the stack's own filled states, wholly or in part"}}, "agreement_of_the_functionals": {"formation_energies_of_one_sign": "5 of 5"}, "run_times": ["r²SCAN relaxation in our DFT code (215 atoms): 188 s on 16 vCPUs (AMD EPYC).", "search of the defect's forms with the learned potential PET-MAD, 2 runs (215 atoms): 92 to 119 s each on 16 vCPUs (AMD EPYC, Intel Xeon).", "r²SCAN single point with a search for lower states in our DFT code (215 atoms): 187 s on 32 vCPUs (AMD EPYC).", "r²SCAN rough single points on the proposed forms in our DFT code, 4 runs (215 atoms): 66 to 290 s each on 16 vCPUs (AMD EPYC 9755, Intel Xeon 6975P-C).", "r²SCAN relaxation in our DFT code, 37 runs (215 atoms): 13 to 54 s each on one H100.", "relaxations with a learned potential, and not DFT, 10 runs (215 atoms): 5 to 10 s each on one shared H100.", "r²SCAN single point with a search for lower states in our DFT code, 5 runs (215 atoms): 19 to 29 s each on one H100.", "HSE06 relaxation in our DFT code (215 atoms): 30 s on one H200.", "HSE06 single point with a search for lower states in our DFT code (215 atoms): 75 s on one H200.", "HSE06 relaxation in our DFT code, 11 runs (215 to 430 atoms): 20 to 220 s each on one H100.", "HSE06 single point with a search for lower states in our DFT code, 12 runs (215 atoms): 58 to 310 s each on one H100.", "HISS single point with a search for lower states in our DFT code, 5 runs (215 atoms): 83 to 88 s each on one H100.", "HISS single point with a search for lower states in our DFT code (215 atoms): 84 s on one H200.", "TASK single point with a search for lower states in our DFT code, 5 runs (215 atoms): 19 to 30 s each on one H100.", "TASK single point with a search for lower states in our DFT code (215 atoms): 180 s on 32 vCPUs (AMD EPYC)."]}